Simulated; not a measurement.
{"formula": "Ti(SeO3)2", "space_group": "P2_1/c", "property": "point defect", "of": {"defect": "interstitial H"}, "method": {"name": "r²SCAN supercell at one k-point, searched from several starting structures in PBEsol, corrected for its size, and set against HSE06's band edges", "program": "VASP 6.6.1, with our DFT code for the band edges and the permittivity, and pydefect 0.10.1 for the correction", "known_error": "This sort of defect wasn't checked systematically, but donors' levels deeper than 0.1 eV were 0.4 eV from measured ones on average, and anion vacancies' 0.6 eV; formation energies were 0.5 eV off for Schottky and Frenkel pairs, nearly all in halides, and a like calculation of neutral oxygen vacancies was 0.8 eV off."}, "notes": ["Charges from +1 to −1 were calculated, in a supercell of 54 atoms whose images lie 9.6 Å apart. There, at one mean-value k-point, away from Γ, VASP relaxed ten defect structures with PBEsol, and then, with r²SCAN, the best at each charge that the defect held. A relaxation stops, often at its first step in the second functional, once it is predicted to gain under 4 meV more in the first or 8 meV in the second, and that gain is counted. One that runs out of steps may have up to 50 meV left. The size correction (after Kumagai and Oba) uses a static permittivity of 20 to 33 by axis.", "The remaining notes are on the crystal's structure and ground state.", "The gap in r²SCAN is typically 20 to 30% too narrow, by our tests."], "caution": "Some of these results are doubtful; see the notes after them.", "structure": {"cell": {"a": 4.772, "b": 8.333, "c": 6.846, "beta": 110.92}, "sites": [["Ti", "2a", 0, 0, 0], ["Se", "4e", 0.3655, 0.1419, 0.6786], ["O", "4e", 0.1003, 0.053, 0.7526], ["O", "4e", 0.26, 0.1615, 0.1715], ["O", "4e", 0.3342, 0.6538, 0.5931]], "relaxed_in": "r²SCAN", "starting_structure": "a measured one from the Crystallography Open Database"}, "values": {"host_band_gap_eV": 4.03, "stable_charges": [1, 0, -1], "transition_levels": [{"charges": "+1/0", "above_valence_band_eV": 3.37, "below_conduction_band_eV": 0.65, "kind": "electron localised at the defect"}, {"charges": "0/-1", "above_valence_band_eV": null, "below_conduction_band_eV": null}], "formation_energy_with_fermi_level_at_valence_band_top_eV": {"+1": -1.93, "0": 1.45, "-1": 5.0}, "formation_energy_with_fermi_level_in_mid_gap_eV": 0.09, "growth_for_these_energies": {"favours_the_defect": "most", "chemical_potentials_from_elements_at_0_K_eV": {"H": -0.98}, "in_equilibrium_with": ["elemental Se", "solid TiO₂ from the Materials Project", "solid H₂O from the Materials Project"]}, "unpaired_electrons": {"+1": 0, "0": 1, "-1": 0}, "capture_of_a_carrier": {"charge_before": 0, "captures": "hole", "zero_phonon_line_eV": 3.37, "relaxation_energy_eV": 0.76, "mean_phonon_energy_meV": 91, "huang_rhys_factor": 8.3, "classical_barrier_to_nonradiative_capture_eV": 2.27, "emission_peak_if_radiative_eV": 2.62, "emission_width_at_300_K_eV": 0.64}}, "ground_state": {"method": "r²SCAN", "program": "our DFT code", "energy_above_hull_meV_per_atom": 0, "magnetic_order": "none"}, "notes_on_the_results": {"notes": ["Aligned by the mean electrostatic potential, HSE06's valence-band top lies 0.60 eV below r²SCAN's, and its conduction-band bottom 0.51 eV above r²SCAN's, whose gap is 2.92 eV with the supercell's settings. Unless it is said below, a deep level stays put while those edges move, so its depth changes by that edge's shift.", "At the level (+1/0) the electron is localised on a single Ti (one with 6 O neighbours). Its energy is taken from the orbital that it fills, in the distorted cell with that orbital empty, since r²SCAN would spread it out, and moves with the conduction-band bottom from r²SCAN to HSE06. The level (0/−1) isn't settled, since if the localised electron comes out too deep, it comes out too near the conduction band. The crossing (+1/−1) doesn't depend on that, and lies 3.46 eV above the valence-band top.", "At a charge of +1, it has 1 O at 0.99 Å. At a charge of −1, it has 1 Se at 1.50 Å. At a charge of 0 the defect has the localised electron. 86% of its orbital is on one Ti. The Ti's 6 bonds to O, of 1.90 to 2.00 Å, lengthen by between 0.02 and 0.11 Å.", "From H₂ gas at 1000 K and 1 bar, whatever else that would form, H⁺ costs −2.19 eV with the Fermi level at the valence-band top.", "At a charge of 0 the defect can capture a hole from the valence-band top, which frees 3.37 eV. The atoms then move, by 1.5 amu^½ Å in mass-weighted distance, and give 0.76 eV to phonons, so the emission peaks at 2.62 eV. Of that relaxation, 0.36 eV is the correction for the cell's size, mostly for the ions' polarisation beyond it. The motion and its forces are only those within the cell. By the forces that set off that motion, the phonons' mean energy is 91 meV, and so the Huang–Rhys factor is 8.3. That makes the band 0.62 eV wide at half its height in the cold, and 0.64 eV at 300 K. The two states' parabolas cross 2.3 eV up, which is the classical barrier to capture without light. Any error in HSE06's gap passes into these energies. Stiff modes rule the phonons' mean energy, so the Huang–Rhys factor is a lower bound. The hole is taken from its band's edge, though by this method it first traps itself in this crystal, by 0.75 eV, which would lower the zero-phonon line by as much. In our tests in GaN, this method's emission peaks were 0.15 to 0.9 eV too low.", "By this method an electron also traps itself in the perfect crystal, by 0.46 eV, so no more than the rest of its depth binds it to the defect.", "These numbers aren't settled, and are only for information. Counted from the valence-band top, the runs put the level (0/−1) at 3.55 eV.", "H₂ and O₂ are taken as no richer than at 1000 K and 1 bar, and all else is at 0 K. Steam and hydrogen's other gaseous compounds are counted only as solids at 0 K, so in a crystal that hydrogen reduces easily the true formation energy is higher. With the Fermi level less than 1.93 eV above the valence-band top its energy is below zero, so it would form until it had pushed the Fermi level back.", "The charge 0 is stable by only 0.09 eV, which is within this method's error, so it may not be stable at all. Only its likeliest places were calculated, so a lower one may have been missed. Only the nearest neighbours are listed, so longer bonds may be left out. In such a compound of Ti, HSE06's gap may be too wide as well as too narrow, and the levels' depths err with it. The edges' error also passes into the formation energies of charged states, and of those with a shallow or localised carrier."]}, "run_times": {"this_property": ["Our DFT code, r²SCAN single point (18 atoms, 40 k-points): 12 s on 4 vCPUs (AMD EPYC).", "Our DFT code, HSE06 single point with band energies (18 atoms, 40 k-points, bands at 5 k-points): 81 s on 16 vCPUs (AMD EPYC).", "Our DFT code, r²SCAN single point with band energies (18 atoms, 90 k-points, bands at 4 k-points): 23 s on 4 vCPUs (Intel Xeon).", "Our DFT code, r²SCAN DFPT Γ-point phonons, permittivity and Born charges with their ground state (18 atoms, 60 k-points, further k-points of its own for the field's response): 32 s on 16 vCPUs (AMD EPYC).", "pydefect, finite-size charge corrections, 17 runs: 2 to 4 s each on 4 vCPUs (Intel Xeon), summing to 42 s.", "Its runs, timed or not, include those on the perfect crystal, and any on an element, but not those behind its hull of competing phases."]}}